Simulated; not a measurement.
{"formula": "SrCaNi3", "space_group": "P3m1", "property": "plasma frequency and Fermi velocity", "method": {"name": "r²SCAN+rVV10", "program": "The DFT code and BoltzTraP2 26.3.1", "known_error": "In our tests on 28 metals, its plasma frequencies missed the measured ones by 13% in the median and were mostly too high, most of all in the magnets Fe and FeSn, at 1.7 and 2.6 times the measured."}, "notes": ["BoltzTraP2 interpolated the bands from 202 irreducible k-points. The sums over the Fermi surface are at 300 K, without spin–orbit coupling. The plasma frequency is Drude's, unscreened. All electrons are taken to have one mean free path λ, which isn't calculated. Correlations that make electrons heavier are left out.", "These are the figures of the magnetic order that is given, and can change much with that order."], "caution": "The crystal's structure or ground state is in some doubt; see the notes after the results.", "values": {"plasma_frequency_eV": 3.3, "rms_fermi_velocity_1e5_m_per_s": 3.88, "resistivity_times_mean_free_path_1e-16_ohm_m2": 19.5, "lowest_plasma_frequency_eV": 2.69, "highest_plasma_frequency_eV": 3.56, "resistivity_times_mean_free_path_along_best_axis_1e-16_ohm_m2": 16.0, "resistivity_times_mean_free_path_along_worst_axis_1e-16_ohm_m2": 34.5, "spin_polarisation_of_current_percent": -9}, "structure": {"cell": {"a": 4.02, "c": 8.318}, "sites": [["Sr", "1a", 0, 0, 0], ["Ca", "1b", "1/3", "2/3", 0.4392], ["Ni", "1a", 0, 0, 0.6663], ["Ni", "1b", "1/3", "2/3", 0.7533], ["Ni", "1c", "2/3", "1/3", 0.7067]], "relaxed_in": "r²SCAN+rVV10", "starting_structure": "a calculated one from the Open Quantum Materials Database"}, "ground_state": {"method": "r²SCAN+rVV10", "program": "dft", "energy_above_hull_meV_per_atom": 43, "magnetic_order": "ferromagnetic", "kind_of_order_is_decided_in_this_method": false}, "notes_on_the_results": {"notes": ["The plasma frequency is 3.56 eV in the ab plane and 2.69 along c, with a root mean square of 3.30.", "The resistivity times λ is 16.0 × 10⁻¹⁶ Ω m² in the ab plane and 34.5 along c, with a harmonic mean of 19.5.", "The mean plasma frequency is 2.22 eV for the majority spin and 2.44 eV for the minority spin, which add in squares. In these sums the two spins have 0.22 and 0.43 states per eV and atom, with root-mean-square velocities of 4.52 and 3.51 × 10⁵ m/s. With one relaxation time, the current's spin polarisation is 9%, in favour of the minority spin.", "The remaining notes are on the crystal's structure and ground state.", "The magnetic order is undecided, since the lowest states are too close to rank with confidence. DFT often gives a metal weak moments that the real one lacks, so this one's may not be real."]}, "run_times": {"this_property": ["r²SCAN+rVV10 single point with band energies, 3 runs (5 atoms, 882 k-points, spin-polarised): from 16 s (bands at 98 k-points) to 29 s (bands at 320 k-points) on 16 vCPUs (AMD EPYC), summing to 70 s.", "BoltzTraP2, band interpolation and Boltzmann transport, 2 runs (5 atoms, 11 bands): 6 s (202 irreducible k-points) and 7 s (98 irreducible k-points) on 4 vCPUs (AMD EPYC).", "Together these used 20 vCPU-minutes."]}}